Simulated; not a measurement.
{"formula": "Bi6ZnO8(SO4)2", "space_group": "C2", "property": "relaxed structure and formation energy", "method": {"name": "r²SCAN", "program": "dft", "known_error": "On oxides and halides in our tests, it missed measured formation enthalpies by 0.07 eV per atom and volumes by 1% on average. Its competing phases and elements may have used any of our builds. Put on one zero, their energies agreed within 0.13 meV per atom in nine of ten, but about one magnetic run in fifty ended in another state."}, "notes": ["A learned potential took the relaxation's first steps, and DFT finished it. No distortion of lower symmetry was looked for, except any that an order of spins or orbitals brings, so the crystal may be unstable against one.", "The values with spin–orbit coupling rest on a further run, with no atom moved. All the others leave it out. In our tests on four compounds of Pb, formation energies lay 0.12 eV per atom below measured enthalpies on average without the coupling, and 0.03 below with it.", "The hull is built from a list of measured and predicted phases of these elements, in the same method. Most of those were relaxed by a learned potential and then loosely by DFT, which in a few left the potential's cell as it was.", "Without spin–orbit coupling, which lowers free atoms of Tl, Pb, Bi and Po, the cohesive energy is too high.", "A label such as Bi1 counts that element's sites, in the structure's order.", "Our list of phases has no other structure of this formula, so none was compared.", "With spin–orbit coupling a gap in r²SCAN is usually too narrow, so it needn't be nearer the real one than the gap without."], "structure": {"cell": {"a": 15.268, "b": 5.613, "c": 11.163, "beta": 130.96}, "sites": [["Bi", "4c", 0.0208, 0, 0.6933], ["Bi", "4c", 0.1546, 0.5049, 0.6464], ["Bi", "4c", 0.16, 0.5799, 0.9946], ["Zn", "2a", 0, 0.0087, 0], ["S", "4c", 0.1507, 0.4595, 0.2906], ["O", "2b", 0, 0.2734, 0.5], ["O", "2b", 0, 0.7549, 0.5], ["O", "4c", 0.0696, 0.4878, 0.3207], ["O", "4c", 0.0909, 0.9307, 0.9482], ["O", "4c", 0.1167, 0.2433, 0.1903], ["O", "4c", 0.1381, 0.6706, 0.199], ["O", "4c", 0.163, 0.7319, 0.8139], ["O", "4c", 0.1727, 0.2353, 0.8168], ["O", "4c", 0.2288, 0.9341, 0.5624]], "relaxed_in": "r²SCAN", "before_relaxation": {"source": "a guess, made by putting other elements into another crystal's structure, and relaxing or resizing it with learned potentials", "space_group": "C2", "cell": {"a": 15.318, "b": 5.619, "c": 11.213, "beta": 131.1}, "sites": [["Bi", "4c", 0.0205, 0, 0.6924], ["Bi", "4c", 0.1549, 0.5033, 0.6465], ["Bi", "4c", 0.1596, 0.5781, 0.9935], ["Zn", "2a", 0, 0.0059, 0], ["S", "4c", 0.1519, 0.4588, 0.2878], ["O", "2b", 0, 0.2695, 0.5], ["O", "2b", 0, 0.7516, 0.5], ["O", "4c", 0.0707, 0.4783, 0.3177], ["O", "4c", 0.0884, 0.9285, 0.9444], ["O", "4c", 0.1189, 0.248, 0.1839], ["O", "4c", 0.1387, 0.6754, 0.1999], ["O", "4c", 0.1622, 0.7291, 0.8135], ["O", "4c", 0.1732, 0.2352, 0.8172], ["O", "4c", 0.2276, 0.9307, 0.5661]]}}, "values": {"formation_energy_eV_per_atom": -1.478, "energy_above_hull_meV_per_atom": 0, "cohesive_energy_eV_per_atom": 4.14, "band_gap_eV": 3.48, "gap_is_direct": false, "least_direct_gap_eV": 3.55, "density_g_per_cm3": 7.54, "volume_Å3_per_atom": 14.45, "magnetic_order": "none", "formation_energy_with_spin_orbit_eV_per_atom": -1.368, "band_gap_with_spin_orbit_eV": 3.11, "least_direct_gap_with_spin_orbit_eV": 3.13, "dimensions_of_bonding": 3, "is_polar": true, "nearest_neighbours_Å": {"S–O": 1.46, "Zn–O": 1.87, "Bi–O": 2.13}, "neighbours": {"Bi1": "7 O (5 at 2.20 to 2.49 and 2 at 2.92 to 3.02 Å) [1 more O at 3.15 Å]", "Bi2": "8 O (4 at 2.20 to 2.30 and 4 at 2.95 to 3.06 Å) [1 more O at 3.56 Å]", "Bi3": "7 O (3 at 2.13 to 2.22 and 4 at 2.56 to 2.96 Å) [1 more O at 3.27 Å]", "Zn": "6 O (2 at 1.87, 2 at 2.11 and 2 at 2.62 Å, the nearest two 153° apart) [ZnO₆ octahedron, uneven bonds, angles 75 to 103°]", "S": "4 O (1 at 1.46 and 3 at 1.49 Å)", "O1": "4 Bi (2 at 2.21 and 2 at 2.49 Å, the nearest two 108° apart)", "O2": "4 Bi (2 at 2.27 and 2 at 2.40 Å)", "O3": "1 S at 1.49 Å and 3 Bi (1 at 2.95, 1 at 2.96 and 1 at 3.02 Å)", "O4": "1 Zn at 1.87 Å and 2 Bi at 2.13 and 2.32 Å", "O5": "1 S at 1.49 Å, 1 Zn at 2.11 Å (S–O–Zn 155°) and 1 Bi at 2.99 Å", "O6": "1 S at 1.49 Å, 1 Bi at 2.56 Å and 1 Zn at 2.62 Å", "O7 and O8": "4 Bi (3 at 2.16 to 2.30 and 1 at 2.85 to 2.87 Å)", "O9": "1 S at 1.46 Å and 1 Bi at 2.92 Å (S–O–Bi 164°)"}, "shortest_distances_of_other_pairs_Å": {"Bi–Zn": 3.46, "Bi–Bi": 3.47}, "lowest_mixture_of_other_formulas": [{"formula": "Bi2O2(SO4)", "space_group": "C2/c", "share_of_atoms": 0.66, "formation_energy_eV_per_atom": -1.479, "structure_is_from": "OQMD"}, {"formula": "Bi14O20(SO4)", "space_group": "Cm", "share_of_atoms": 0.26, "formation_energy_eV_per_atom": -1.341, "structure_is_from": "the Materials Project"}, {"formula": "ZnO", "space_group": "P6_3mc", "share_of_atoms": 0.08, "formation_energy_eV_per_atom": -1.636, "structure_is_from": "the Materials Project"}], "energy_above_that_mixture_meV_per_atom": -22}, "notes_on_the_results": {"notes": ["Through its 7 O, Bi1 shares edges with 8 Bi, and corners with 1 Zn and 2 S. Through its 8 O, Bi2 shares edges with 7 Bi, 1 Zn and 1 S, and corners with 2 Bi and 2 S. Through its 7 O, Bi3 shares edges with 7 Bi and 1 Zn, and corners with 2 Bi and 2 S. Through its 6 O, Zn shares edges with 4 Bi, and corners with 2 Bi and 4 S. Through its 4 O, S shares an edge with 1 Bi, and corners with 6 Bi and 2 Zn.", "The formation energy is relative to rhombohedral Bi, hcp Zn, orthorhombic S₈ and O₂ molecules.", "No moments survive from a start with parallel spins.", "The band gap is indirect, from a point near k = (1, 0.2, −0.5) to Γ. The least direct gap lies at the zone-boundary point k = (1, 0, −0.5). Here k is in the reciprocal axes of the conventional cell.", "Without spin–orbit coupling, a wide gap in r²SCAN of an oxide of Bi is typically within about 10% of the measured edge of absorption."]}, "run_times": {"relaxation_and_ground_state": ["The learned potential PET-MAD, first guess at the structure, which DFT may not use (25 atoms): 14 s on 4 vCPUs (AMD EPYC).", "r²SCAN single point, 2 runs (25 atoms, 24 k-points): 20 s and 36 s (spin-polarised) on 4 vCPUs (AMD EPYC).", "r²SCAN single point (25 atoms, 120 k-points): 21 s on 16 vCPUs (Intel Xeon).", "r²SCAN relaxation (25 atoms, 24 k-points, 9 steps): 28 s on 16 vCPUs (AMD EPYC).", "r²SCAN single point with band energies, 2 runs (25 atoms, 24 k-points): 12 s (bands at 19 k-points) and 26 s (bands at 64 k-points) on 16 vCPUs (AMD EPYC).", "r²SCAN+SOC single point with band energies, 2 runs (25 atoms, 24 k-points): 38 s (bands at 11 k-points) and 40 s (with a search for the band edges over many further k-points) on 16 vCPUs (AMD EPYC).", "Together these used 49 vCPU-minutes."]}}